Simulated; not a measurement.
{"formula": "Ba6As2P", "space_group": "P2_1/c", "property": "electric field gradients and quadrupole couplings", "method": {"name": "r²SCAN+rVV10", "program": "dft", "known_error": "In our tests on 74 crystals, none a known magnet or with a U, 83 quadrupole couplings lay typically 10% from the measured ones, but small ones can be far off, and in four salts with nearly degenerate d orbitals Fe's Mössbauer splittings were mostly 1.6 to 3 times too large."}, "notes": ["The gradients are for atoms at rest. Vzz is the tensor's principal value of largest size. A coupling is the size of eQVzz/h, for the isotope's tabulated quadrupole moment Q (Stone, IAEA, INDC(NDS)-0833, 2021). A site's number counts its element's sites in the structure's order.", "The gradients are those of the magnetic state, whose order, uneven filling of the orbitals or slight distortion can give a site a gradient or an asymmetry that the structure's symmetry forbids. Where it makes a site's atoms differ, the largest is given. An NQR line leaves out the hyperfine field of that order, which would split it."], "caution": "Some of these results are doubtful; see the notes after them.", "structure": {"cell": {"a": 8.05, "b": 8.248, "c": 13.273, "beta": 116.76}, "sites": [["Ba", "4e", 0.0452, 0.1054, 0.2323], ["Ba", "4e", 0.2852, 0.6933, 0.0988], ["Ba", "4e", 0.3739, 0.1968, 0.0602], ["As", "4e", 0.3391, 0.0874, 0.7891], ["P", "2a", 0, 0, 0]], "relaxed_in": "r²SCAN+rVV10", "starting_structure": "a calculated one from the Alexandria database"}, "values": {"sites": {"Ba1": {"Vzz_1e21_V_per_m2": 14.0, "asymmetry": 0.98, "isotope": "137Ba", "quadrupole_coupling_size_MHz": 79.9, "highest_NQR_line_MHz": 45.9}, "Ba2": {"Vzz_1e21_V_per_m2": 11.0, "asymmetry": 0.73, "isotope": "137Ba", "quadrupole_coupling_size_MHz": 62.6, "highest_NQR_line_MHz": 34.0}, "Ba3": {"Vzz_1e21_V_per_m2": 3.84, "asymmetry": 0.9, "isotope": "137Ba", "quadrupole_coupling_size_MHz": 21.9, "highest_NQR_line_MHz": 12.4}, "As": {"Vzz_1e21_V_per_m2": 3.3, "asymmetry": 0.47, "Vzz_axis": "at 90° to its shortest bond (to Ba)", "isotope": "75As", "quadrupole_coupling_size_MHz": 24.8, "highest_NQR_line_MHz": 12.9}, "P": {"Vzz_1e21_V_per_m2": 2.71, "asymmetry": 0.35}}}, "ground_state": {"method": "r²SCAN+rVV10", "program": "dft", "energy_above_hull_meV_per_atom": 58, "magnetic_order": "ferromagnetic", "kind_of_order_is_decided_in_this_method": false}, "notes_on_the_results": {"notes": ["By Löwdin's projections, As's p orbital along the axis of Vzz holds 1.34 electrons, and the two across it 1.35 each on average. These counts move charge from anions to cations, so they compare only between sites with like neighbours, and to about 0.03 electron. In our tests an imbalance of under 0.2 electron followed the gradient poorly.", "At Ba1, Ba2, Ba3 and P, a coarser mesh of k-points may change the gradient by up to a quarter, or by 0.04 × 10²¹ V/m² where it is small.", "Where the asymmetry is near 1, Vzz's sign and axis say little.", "The remaining notes are on the crystal's structure and ground state.", "The magnetic order is undecided, since a rougher run with opposed spins, which are slight within the atomic spheres, ended near or below parallel spins and wasn't followed up. DFT often gives a metal weak moments that the real one lacks, so this one's may not be real."]}, "run_times": {"this_property": ["r²SCAN+rVV10 single point with electric field gradients, 2 runs (18 atoms, spin-polarised): 3.6 min (120 k-points) and 6.2 min (252 k-points) on 16 vCPUs (Intel Xeon).", "r²SCAN+rVV10 single point (18 atoms, 120 k-points, spin-polarised): 4.2 min on 16 vCPUs (Intel Xeon).", "Together these used 3.7 vCPU-hours."]}}